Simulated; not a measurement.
{"formula": "Ca6Au5As", "space_group": "Immm", "property": "optical response and colour of a metal", "method": {"name": "r²SCAN", "program": "dft", "known_error": "In our tests on 21 metals, its reflectance near 633 nm missed the measured one by 4 percentage points in the median, but by 19 to 28 in copper, TiN and AuAl₂, and in an earlier test by 38 in VN."}, "notes": ["The spectrum is that of independent particles, without local fields or spin–orbit coupling. The free electrons' damping isn't calculated, but taken as 0.1 eV. The transitions between bands are smeared by 0.1 eV, and their lifetimes, which would smooth peaks and dips, are left out.", "A reflectance is a flat surface's at normal incidence, and the colour is that of its mirror reflection in daylight. They and ε are means over polarisations. The film is free-standing and has that mean ε, and the sunlight is AM1.5G. The sphere is far smaller than the wavelength, and a value for a range is a mean over photon energy. The dip is the lowest clear local minimum from 390 to 750 nm, and its place is only rough.", "r²SCAN puts the filled d bands of Au too high, so any transitions from them begin too low, in a true metal by some tenths of an eV.", "The lowest plasmon is taken as the first energy at which ε₁ rises through zero with an ε₂ under 2, or under 5 if that zero is sharp. The strongest peak of energy loss can lie far higher. Over 8 eV ε₁ often grazes zero, so the plasmon can be many eV wide, and another zero could have counted. Its energy hasn't been tested against measurement."], "structure": {"cell": {"a": 5.049, "b": 7.249, "c": 15.419}, "sites": [["Ca", "4g", 0, 0.2569, 0], ["Ca", "8l", 0, 0.2455, 0.3366], ["Au", "2b", 0, 0.5, 0.5], ["Au", "4i", 0, 0, 0.1649], ["Au", "4j", 0.5, 0, 0.3195], ["As", "2c", 0.5, 0.5, 0]], "relaxed_in": "r²SCAN", "starting_structure": "a calculated one from the Alexandria database"}, "values": {"unscreened_plasma_energy_of_free_electrons_eV": 3.82, "least_unscreened_plasma_energy_over_polarisations_eV": 2.96, "polarisation_of_plasmon_and_onset": "along b", "lowest_plasmon_eV": 10.74, "interband_onset_eV": null, "reflectance_percent": {"450 nm": 44, "550 nm": 55, "633 nm": 54, "650 nm": 56}, "permittivity_at_633_nm": {"ε1": -4.3, "ε2": 11}, "dip_in_reflectance": {"wavelength_nm": 440, "reflectance_percent": 44}, "interband_ε2": {"0.5 eV": 62, "0.75 eV": 31, "1 eV": 18, "1.25 eV": 18, "1.5 eV": 16, "2 eV": 11, "3 eV": 7.9, "5 eV": 5.5}, "plasmonic_quality_−ε1/ε2_at_633_nm": 0.39, "colour_CIELAB": {"L*": 78, "a*": -3, "b*": 9, "C*": 10}, "sunlight_absorbed_by_an_opaque_piece_percent": 41, "daylight_through_a_10_nm_film_percent": 38, "width_of_hyperbolic_range_eV": 0.0, "absorption_of_a_small_sphere_in_water_um2_per_um3": {"400 to 700 nm": 29, "700 to 1350 nm": 7.7}, "mean_interband_ε2_from_800_to_2500_nm": 26}, "ground_state": {"method": "r²SCAN", "program": "dft", "energy_above_hull_meV_per_atom": 46, "magnetic_order": "none"}, "notes_on_the_results": {"notes": ["The free electrons' plasma energy is 3.82 eV (3.9 along a, 4.4 along b and 3.0 along c). The plasmon is given for light polarised along b, where the crystal conducts best. That polarisation's ε₁ first rises through zero at 1.22 eV, but with an ε₂ of 12 that is too damped to count as a plasmon. The lowest zero that is sharp, or has little loss, is the plasmon at 10.74 eV.", "Up to 8 eV, the mean ε₂ of the transitions between bands has a local peak of 5.6 at 4.9 eV. For light polarised along b, the ε₂ of the transitions between bands is already over 1 at 0.3 eV, the lowest energy that is looked at, so no onset is given. A clear window, in which it stays under 1 just above the plasmon, is looked for only where the plasmon lies under 5 eV.", "At 633 nm, by axis, ε is −7.1 + 10i along a, −2.8 + 14i along b and −3.0 + 9.3i along c. Depending on the polarisation, it reflects 61% along a, 52% along b and 49% along c, a contrast of 12 points.", "Between 0.5 and 5 eV, a small sphere of it in water absorbs with its most prominent peak at 3.56 eV, where its cross-section for each volume is 68 μm² per μm³ and ε is −1.9 + 4.5i for the polarisation that absorbs most. The sphere's plasmon needs ε₁ near −3.5 and a small ε₂.", "From 5.03 eV to 5.88 eV, ε₁ is negative for one polarisation and positive for another, and that is the widest of several such stretches. But to count as hyperbolic it has to be larger in size than ε₂ in both, and no such range is 0.05 eV wide. Within that stretch it comes nearest at 5.48 eV, where ε is −0.47 + 4.1i along a, 0.34 + 4.1i along b and −0.33 + 4.4i along c."]}, "run_times": {"this_property": ["r²SCAN single point with independent-particle optics (12 atoms, 240 k-points, 120-point k-mesh for the optics, 196 bands, k·p interpolation between the k-points): 2.9 min on 4 vCPUs (AMD EPYC)."]}}